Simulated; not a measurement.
{"formula": "RbLaMo2O8", "space_group": "P4/nnc", "property": "Bader charges", "method": {"name": "r²SCAN, with Bader's analysis of the density", "program": "our DFT code", "known_error": "In our tests on over 100 crystals, our DFT code's and VASP's mean charges of an element differed by 0.01 e in the median, and by about 0.3 e at most, in perchlorates, where our DFT code's match a calculation with all the electrons."}, "notes": ["A Bader charge is not an oxidation state: in a salt it's usually smaller, and in an alloy it also counts how the atoms share the space.", "Our own script averages the atoms' charges, and gives any maximum of the density on a bond between two like atoms of a non-metal or metalloid to those atoms.", "The remaining notes are on the crystal's structure and ground state.", "In a wide-gap oxide of Ti, V, Nb, Ta, Mo or W, the gap in r²SCAN is typically 0 to 15% below the measured edge of absorption, by our tests."], "structure": {"origin_choice": 2, "cell": {"a": 6.376, "c": 9.695}, "sites": [["Rb", "2a", 0.25, 0.25, 0.25], ["La", "2b", 0.25, 0.25, 0.75], ["Mo", "4d", 0.25, 0.75, 0], ["O", "16k", 0.0597, 0.6346, 0.1091]], "relaxed_in": "r²SCAN", "starting_structure": "a calculated one from the Materials Project"}, "values": {"mean_charges_e": {"Rb": 0.89, "La": 2.31, "Mo": 2.72, "O": -1.08}, "mean_basin_volumes_Å3": {"Rb": 26.6, "La": 18.1, "Mo": 10.8, "O": 16.3}}, "ground_state": {"method": "r²SCAN", "program": "our DFT code", "energy_above_hull_meV_per_atom": 0, "magnetic_order": "none"}, "notes_on_the_results": {"notes": ["The remaining notes are on the crystal's structure and ground state.", "An estimate puts this formula's other structure higher. It rests on a stored DFT result in VASP's r²SCAN, shifted by a fit to the scale of our DFT code's r²SCAN. Only the shift depends on a structure that a learned potential relaxed."]}, "run_times": {"this_property": ["Our DFT code, r²SCAN single point with Bader charges (24 atoms, 96 k-points): 27 s on 4 vCPUs (AMD EPYC)."]}}